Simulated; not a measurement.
{"step": "CH3C(CH2)CHC(CH2)CH2* → CH3C(CH)CHC(CH2)CH2* + H*", "face": "Ru(10-15)", "about": "Part of a network of reactions for the thermal atomic layer deposition of Ru on itself. The slab was cut from the crystal at rev-vdW-DF2's lattice (a = 2.711, c = 4.276 Å), and is 7.2 Å thick, with its lowest 50% of atoms held. It has narrow (0001) terraces, between steps of both close-packed sorts. In rev-vdW-DF2's tests of this slab with Cl, CO and an adatom, a finer k-mesh than the energies' moved an energy of adsorption by up to 0.01 eV (0.6%), a wider cell (where the site was the same) by 0.01 eV (0.6%), and more held layers by 0.13 eV (7.0%), where the percentages are of those energies' mean size.", "method": "Plane-wave PAW DFT in our DFT code. rev-vdW-DF2 made the structures and vibrations, from starts that learned potentials proposed, and r²SCAN+rVV10, optB88-vdW and RPBE are single points on those structures. optB88-vdW is close kin to rev-vdW-DF2, so their agreement shows little, and RPBE has no dispersion, so it binds large fragments too weakly. A star marks what is adsorbed. Each fragment is alone in its cell on a clean face, where a film that grows is crowded and rough. Energies are electronic, with no zero-point energy unless they say so. The slab is Ru80, with its lowest 40 atoms held, in a cell of 1.35 nm² by 25 Å, with a dipole correction. Its k-mesh is 2×2 shifted for structures and 3×3 for energies, which are extrapolated from a Gaussian smearing of 0.2 eV. Each energy had a search for lower electronic states. rev-vdW-DF2's also tested for a magnet, and the other methods have spin only where it found one. Wavenumbers are with the slab held still, so by the reduced mass the stretch of a bond to one of its atoms is too low, by up to about half where that atom is much the lighter. Reactants and products are each at their lowest found, and apart, from runs that aren't among those timed here. Atoms count as bonded within 1.22 times the sum of their covalent radii plus 0.1 Å, and hollows of different stacking aren't told apart.", "search": "The learned potential PET-MAD began 18 scans and 40 guesses with the bonds half made, and refined the lowest, which it also tried at 24 other places. Another learned potential climbed from 32 copies of the lowest tops. DFT tried 4 of the lowest paths, and a lower one may exist. Moves between sites and conformers are taken to be faster than the step. One calculator jumped between all these structures, which is the likely cause of any warning on its trajectory's energy.", "known_errors": ["Against 15 barriers of small molecules on Ru, Rh, Ir and NiAl, derived from measurements (three are those of functionals that match molecular beams, one of them RPBE), the mean absolute error was 0.41 eV (46% of the mean size) in rev-vdW-DF2, 0.50 (55%) in r²SCAN+rVV10, 0.35 (39%) in optB88-vdW and 0.16 (18%) in RPBE. On average rev-vdW-DF2 put the 7 from the gas 0.56 eV (77%) too low, the 5 splittings on the surface 0.29 eV (31%) too low and the 3 recombinations 0.28 eV (22%) too high. In rev-vdW-DF2, 29 differences between them of over 0.2 eV (0.87 on average) were 58% off, and 86% had the right sign. So rev-vdW-DF2 missed our pass mark (0.2 eV and 25%, with differences under 50% off and 85% right in sign). RPBE met it. Trends between faces are barely tested. No measured case had a halogen, a precursor or a large ligand, or was on Mo or a silicide.", "A random 162 steps were searched again on PET-MAD alone, about three times as hard and from another seed. In rev-vdW-DF2 its top was over 0.1 eV lower (about 14% of a typical barrier) in 24, and that much higher in 11. Only 10 of the lower ones were converged saddles that lead to the products, and those were at most 0.5 eV lower.", "As a test of the program alone, VASP made r²SCAN+rVV10 single points on the same structures for 1099 steps of smaller fragments without spin. Its barriers differed from our DFT code's by a mean 0.004 eV (0.6% of their mean size), and by at most 0.03."], "outcome": "The top is a saddle that was converged on DFT's forces, with a negative curvature along its mode. DFT relaxations from its two sides gave the structures before and after it. Those could stop at 0.05 eV/Å, so either may be a shelf and no true minimum.", "top_above_the_reactants_eV": {"rev-vdW-DF2": 0.76, "r²SCAN+rVV10": 0.81, "optB88-vdW": 0.8, "RPBE": 0.78, "range": "0.05 eV, 6% of their mean size (0.05 eV without RPBE)"}, "reaction_energy_eV": {"rev-vdW-DF2": 0.09, "r²SCAN+rVV10": 0.15, "optB88-vdW": 0.09, "RPBE": 0.2, "range": "0.11 eV, 83% of their mean size (0.06 eV without RPBE)", "signs": "agree"}, "rates": {"about": "By transition-state theory, at kT/h over the highest in free energy of the top and the two sides, with no tunnelling, diffusion or count of equivalent paths. Where two fragments meet, a constant is per site, and is to be multiplied by both coverages. The adsorbate's atoms vibrate harmonically on a rigid slab, with imaginary modes and those under 50 cm⁻¹ raised to that, which understates the entropy of what is loosely bound.", "°C": [200, 300, 400], "forward": {"rev-vdW-DF2_zero_point_change_to_the_top_eV": -0.16, "rev-vdW-DF2_prefactor_over_the_top_at_300_°C_per_s": "1.4e+13", "log10_rate_constant_per_s": {"rev-vdW-DF2": [6.6, 7.8, 8.7], "r²SCAN+rVV10": [6.1, 7.4, 8.3], "optB88-vdW": [6.2, 7.5, 8.4], "RPBE": [6.4, 7.6, 8.5], "range": [0.5, 0.4, 0.4], "range_without_RPBE": [0.5, 0.4, 0.4]}}, "backward": {"rev-vdW-DF2_zero_point_change_to_the_top_eV": -0.05, "rev-vdW-DF2_prefactor_over_the_top_at_300_°C_per_s": "4.9e+13", "log10_rate_constant_per_s": {"rev-vdW-DF2": [6.9, 8.2, 9.0], "r²SCAN+rVV10": [7.1, 8.3, 9.2], "optB88-vdW": [6.6, 7.9, 8.8], "RPBE": [7.9, 9.0, 9.7], "range": [1.3, 1.1, 0.9], "range_without_RPBE": [0.5, 0.4, 0.4]}}}, "in_rev-vdW-DF2": {"apart": {"CH3C(CH2)CHC(CH2)CH2*": "C to 1 Ru (×5); C to 2 Ru", "CH3C(CH)CHC(CH2)CH2*": "C to 2 Ru; C to 1 Ru (×4)", "H*": "H to 2 Ru"}, "along_the_path": {"before": {"eV_against_the_top_on_the_structures_mesh": -0.75, "parting_C11–H12_Å": 1.12, "bonded": "C to 1 Ru (×5); C to 2 Ru"}, "top": {"eV_against_the_top_on_the_structures_mesh": 0.0, "parting_C11–H12_Å": 1.72, "bonded": "C to 1 Ru (×5); C to 2 Ru; H to 1 Ru"}, "after": {"eV_against_the_top_on_the_structures_mesh": -0.59, "parting_C11–H12_Å": 2.71, "bonded": "C to 1 Ru (×5); C to 2 Ru; H to 2 Ru"}}, "at_the_top": {"bonds_to_the_slab_Å": {"C1–Ru(s)": [2.22], "C4–Ru(s)": [2.13], "C5–Ru(s)": [2.25], "C8–Ru(s)": [2.33], "C10–Ru(s)": [2.13], "C11–Ru(s)": [2.08, 2.11], "H12–Ru(s)": [1.69]}, "own_bonds_Å": {"C1–C4": 1.45, "C4–C5": 1.44, "C4–C8": 1.46, "C8–C10": 1.45, "C10–C11": 1.46, "C10–C14": 1.51}, "bader_charge_e": -0.64, "bader_charges_e": {"C1": -0.17, "C4": -0.07, "C5": -0.16, "C8": -0.11, "C10": -0.07, "C11": -0.28, "C14": 0.04}, "work_function_eV": {"clean": 4.87, "with_it": 4.42}, "d_band_centre_of_the_bonded_atoms_when_clean_eV": -1.32, "largest_move_of_a_slab_atom_Å": 0.12, "wavenumbers_cm-1": "871i 49 59 84 117 186 245 289 308 341 358 368 394 462 500 577 590 654 700 727 768 785 841 866 889 912 959 976 993 1000 1090 1181 1241 1297 1325 1354 1391 1410 1420 1431 1439 1716 2923 2932 2979 2993 3017 3022 3024 3092 3094", "structure_Å": "C1 0.00 0.00 1.85; H2 -1.06 -0.24 1.95; H3 0.27 1.01 2.22; C4 0.98 -1.05 2.02; C5 2.32 -0.63 1.68; H6 3.14 -1.35 1.70; H7 2.62 0.38 1.94; C8 0.56 -2.44 1.94; H9 -0.53 -2.58 1.99; C10 1.36 -3.65 1.99; C11 0.62 -4.78 1.42; H12 1.22 -6.38 1.60; H13 -0.43 -4.95 1.69; C14 2.70 -3.82 2.65; H15 3.49 -3.16 2.24; H16 3.05 -4.85 2.53; H17 2.62 -3.60 3.73; Ru(s) 0.91 -0.63 -0.07; Ru(s) 1.09 -3.40 -0.11; Ru(s) 1.43 -6.04 -0.04"}}, "run_times": ["a search for a fragment's poses with the learned potential PET-MAD (97 atoms): 947 s on 16 vCPUs (Intel Xeon).", "a search for a step's saddles with the learned potential PET-MAD (97 atoms): 758 s on 16 vCPUs (Intel Xeon).", "rev-vdW-DF2 search for a saddle and its ends in our DFT code, with the learned potential PET-MAD choosing the steps, 2 runs (97 atoms): 690 to 1,761 s each on 16 vCPUs (AMD EPYC, Intel Xeon).", "rev-vdW-DF2 relaxation of a slab in our DFT code (80 atoms): 45 s on 16 vCPUs (AMD EPYC).", "rev-vdW-DF2 single point on a slab in our DFT code, with a search for lower electronic states, 3 runs (80 to 97 atoms): 31 to 934 s each on 16 vCPUs (AMD EPYC, Intel Xeon).", "r²SCAN+rVV10 single point on a slab in our DFT code, with a search for lower electronic states, 2 runs (80 to 97 atoms): 170 to 462 s each on 16 vCPUs (AMD EPYC).", "optB88-vdW single point on a slab in our DFT code, with a search for lower electronic states, 2 runs (80 to 97 atoms): 45 to 101 s each on 16 vCPUs (AMD EPYC).", "RPBE single point on a slab in our DFT code, with a search for lower electronic states, 2 runs (80 to 97 atoms): 39 to 68 s each on 16 vCPUs (AMD EPYC).", "searches for saddles and their ends with a learned potential, and not DFT (97 atoms): 28 s on one shared H100.", "rev-vdW-DF2 force constants of an adsorbate by finite differences in our DFT code, 3 runs (97 atoms): 940 to 1,896 s each on 16 vCPUs (AMD EPYC, Intel Xeon)."]}